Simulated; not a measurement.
{"formula": "Mn23C6", "space_group": "Fm-3m", "property": "pair of antisites", "of": {"defect": "C and Mn on each other's sites", "ends_as": "another defect, in which an exchanged atom lies far from the site that it was given", "charge": 0}, "method": {"name": "r²SCAN supercell, relaxed in a fixed cell", "program": "dft", "known_error": "It wasn't checked against measurement; in our tests larger cells changed it by up to 0.52 eV, and may change it by more where the two atoms aren't neighbours or leave their sites."}, "notes": ["Two nearby atoms of unlike elements, from among C and Mn, were exchanged in a ferrimagnetic supercell of 116 atoms that repeats every 10.6 Å, and all atoms were relaxed in the fixed cell.", "An element's sites are numbered in the order in which the structure lists them.", "The remaining notes are on the crystal's structure and ground state.", "A non-collinear magnetic order, of which none was calculated, may be lower.", "r²SCAN can give a metal moments that are too large, or that the real one lacks, and can choose the wrong order.", "r²SCAN's large moments on Mn made several metals' volumes over 5% too large in our tests."], "caution": "The crystal's structure or ground state is in some doubt; see the notes after the results.", "structure": {"cell": {"a": 10.651}, "sites": [["Mn", "4a", 0, 0, 0], ["Mn", "8c", 0.25, 0.25, 0.25], ["Mn", "32f", 0.384, 0.384, 0.384], ["Mn", "48h", 0, 0.1687, 0.1687], ["C", "24e", 0.2832, 0, 0]], "relaxed_in": "r²SCAN", "starting_structure": "a measured one from the Crystallography Open Database"}, "values": {"energy_to_exchange_two_nearby_atoms_eV": 4.01}, "ground_state": {"method": "r²SCAN", "program": "dft", "energy_above_hull_meV_per_atom": 94, "magnetic_order": "ferrimagnetic", "kind_of_order_is_decided_in_this_method": false}, "notes_on_the_results": {"notes": ["The cheapest pair that stays exchanged is C–Mn1 (3.10 Å), whose exchange takes 4.01 eV.", "The exchanged C ends 1.2 Å from the site that it was given, so the energy is that of what the swap turns into, and not of a plain pair of antisites. The distances that shorten by 0.4 Å or more, to under 3.6 Å, are 4 C–Mn from 2.57 to 1.95 Å, 1 C–Mn from 3.10 to 1.93 Å and 4 C–Mn from 4.47 to 3.53 Å. One C atom moves by 1.2 Å.", "The exchanged atoms' moments: Mn −1.6 μB, against −3.4 on its own site. Each is counted in a sphere whose size follows the atom's shortest bond, so part of a change can come from that. It changes the crystal's net moment by +5.00 μB.", "A learned potential (PET-OMat) gave DFT its first guesses, and looked for other minima only for other pairs. Also relaxed: C–Mn2 (6.22 Å) from its first guess, 0.01 eV higher; another C–Mn2 (6.22 Å) from its first guess, 0.01 eV higher; C–Mn3 (2.11 Å), 0.05 eV higher; C–Mn1 (2.98 Å), 0.05 eV higher; C–Mn4 (2.26 Å), 0.24 eV higher; C–Mn2 (6.30 Å), 0.42 eV higher; another C–Mn2 (6.30 Å), 0.42 eV higher; C–Mn2 (6.22 Å) from a pushed guess, 0.43 eV higher; another C–Mn2 (6.22 Å) from a pushed guess, 0.43 eV higher; C–Mn2 (6.19 Å), 0.43 eV higher; another C–Mn2 (6.19 Å), 0.43 eV higher; C–Mn4 (2.17 Å), 0.72 eV higher. Part of that comparison is only on the relaxation's coarser k-points. C–Mn2 (3.72 Å), C–Mn2 (3.78 Å), C–Mn4 (2.14 Å), C–Mn2 (3.85 Å), C–Mn4 (3.96 Å), C–Mn4 (2.21 Å), C–Mn4 (2.13 Å), C–Mn3 (2.02 Å), C–Mn3 (2.03 Å) and C–Mn4 (3.62 Å) don't count, since on relaxing one of the two atoms goes back to its own site, or to another site of its element, or a like atom takes the site that it left. But the exchange of C–Mn2 (3.72 Å) then leaves another defect, with an atom of C 2.9 Å from the nearest C site. That takes only about 2.4 eV, on the relaxation's k-points and with no further check, so the crystal may disorder more easily than its swap suggests. Further pairs were relaxed only with that potential, which puts another C–Mn4 (3.96 Å), C–Mn3 (3.89 Å), C–Mn4 (4.56 Å) and 3 more higher, though it can misrank them. The relaxation kept any symmetry that the pair has, which may be all that stops its atoms from going back.", "The remaining notes are on the crystal's structure and ground state.", "The magnetic order is undecided, since the lowest states are too close to rank with confidence.", "In its magnetic order, a distortion strains the crystal by up to 0.4% and shifts atoms by up to 0.10 Å, which is averaged out in the structure that is given."]}, "run_times": {"this_property": ["Choice of a supercell, 2 runs: 1 to 2 s each on 16 vCPUs (AMD EPYC).", "The learned potential PET-OMat, relaxations of a supercell with an antisite pair, 2 runs (116 atoms): 92 s (13 defect positions) and 1.7 min (14 defect positions) on 16 vCPUs (AMD EPYC).", "r²SCAN relaxation in a fixed cell, 23 runs (116 atoms, 3×3×3 k-mesh, spin-polarised): from 5.0 min (6 steps) to 61 min (16 steps) on 16 vCPUs (AMD EPYC), summing to 9.5 h.", "r²SCAN single point, 24 runs (spin-polarised): from 27 s (29 atoms, 108 k-points) to 17 min (116 atoms, 3×3×3 k-mesh) on 16 vCPUs (AMD EPYC), summing to 3.0 h.", "r²SCAN single point, 3 runs (116 atoms, 128 k-points, spin-polarised): 13 to 27 min each on 32 vCPUs (Intel Xeon), summing to 66 min.", "Together these used 236 vCPU-hours.", "Its runs, timed or not, include those on the perfect crystal."]}}